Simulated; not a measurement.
{"formula": "Cs2BeF4", "space_group": "Pnma", "property": "refractive index and optical absorption", "method": {"name": "r²SCAN by independent particles, moved to HSE06's gap, without excitons, local fields, phonons or spin–orbit coupling", "program": "dft", "known_error": "In our tests on 54 crystals with direct gaps over 1.2 eV, it missed the refractive index measured below the gap by 3% on average, while Abbe numbers were about a quarter too high, and absorption near the edge was often only half the measured."}, "notes": ["The onsets rest on HSE06's gap, which is too narrow in such halides, and leave out excitons, which lower a real edge and so take back part of that error. In our tests on five, that gap lay from 1.5 eV under the measured edge of absorption to 0.3 above it.", "The remaining notes are on the crystal's structure and ground state.", "The gap of a halide in r²SCAN is typically 25 to 35% too narrow, by our tests."], "caution": "The crystal's structure or ground state is in some doubt; see the notes after the results.", "values": {"refractive_index_at_long_wavelengths": 1.48, "electronic_permittivity": 2.2, "refractive_index_at_589_nm": 1.49, "birefringence_at_long_wavelengths": 0.0, "birefringence_at_589_nm": 0.0, "abbe_number": 94, "onset_of_direct_absorption_at_1_per_μm_eV": 9.43, "onset_above_band_gap_eV": 0.37, "onset_of_direct_absorption_at_10_per_μm_eV": 10.1, "direct_absorption_at_589_nm_per_μm": 0, "efficiency_of_an_ideal_solar_cell_0.5_μm_thick_by_direct_absorption_percent": 0.0}, "structure": {"cell": {"a": 8.155, "b": 6.129, "c": 10.698}, "sites": [["Cs", "4c", 0.0149, 0.25, 0.1878], ["Cs", "4c", 0.3369, 0.25, 0.905], ["Be", "4c", 0.256, 0.25, 0.5838], ["F", "4c", 0.1947, 0.25, 0.4454], ["F", "4c", 0.4458, 0.25, 0.5918], ["F", "8d", 0.1872, 0.0425, 0.6494]], "relaxed_in": "r²SCAN", "starting_structure": "a calculated one from the Materials Project"}, "ground_state": {"method": "r²SCAN", "program": "dft", "energy_above_hull_meV_per_atom": 0, "magnetic_order": "none"}, "notes_on_the_results": {"notes": ["Every transition is moved up by 1.22 eV, which makes the least direct gap 9.13 eV, as in HSE06. The band gap in HSE06 is 9.06 eV, and without phonons nothing is absorbed between the two.", "The transition across r²SCAN's least direct gap, at Γ, is weak: its Kane energy 2|p|²/m is 0.09 eV, as a mean over polarisations (0.00 along a, 0.26 along b and 0.00 along c). That is summed over the 4 transitions within about 0.03 eV of the lowest. The first transition at that point whose mean Kane energy is 1 eV or more lies 0.31 eV higher.", "Direct absorption that is under 1 per μm, but can still matter in a thick piece, begins at the least direct gap of 9.13 eV.", "The polarisations' onsets lie close together: their spread, from where one reaches 1 per μm to where all do, is 0.01 eV.", "Up to 16 eV, the mean ε₂, smoothed, has peaks of 1.9 at 10.9 eV and 5.0 at 14.9 eV.", "The remaining notes are on the crystal's structure and ground state.", "Learned potentials relaxed some other structures of this formula and put them higher, and DFT didn't calculate them, so one may still be lower."]}, "run_times": {"this_property": ["HSE06 single point with band energies (28 atoms, 12 k-points, bands at 7 k-points): 55 s on 16 vCPUs (AMD EPYC).", "r²SCAN single point with independent-particle optics, 2 runs (28 atoms, 36 k-points): 36 s (1 k-point for the optics, 82 empty bands) and 12 min (128 empty bands) on 4 vCPUs (AMD EPYC).", "Together these used 66 vCPU-minutes."]}}